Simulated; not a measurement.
{"formula": "Sr4Mg3Ag", "space_group": "P4/mmm", "property": "surface energy and work function", "of": {"face": "(1 0 4)", "termination": "Sr4Mg3Ag, with Sr4Mg3Ag at 2.92 Å beneath it as cut"}, "method": {"name": "r²SCAN on a slab", "program": "dft", "known_error": "In our r²SCAN tests, work functions were 0.2 eV too low on average and up to 0.7 (37 faces of 16 crystals), and five elements' mean surface energies within 21% of measurement; compounds' are untested."}, "notes": ["The surface stress is rough: in our test on one face of a metal, it went from 0.8 to 1.9 N/m with the mesh and the thickness.", "The cut breaks 12.5 Sr–Mg (3.59 to 3.63 Å), 5.2 Sr–Sr (3.73 to 4.10 Å) and 4.2 Sr–Ag (3.45 Å) bonds per nm², for the two new faces together.", "The slab is bare and stoichiometric. A learned potential (PET-OMat) chose its cut and starting positions, from which r²SCAN relaxed it, with its middle held. A reconstruction may have been missed, and no other thickness was tried."], "values": {"surface_energy_J_per_m2": 0.52, "work_function_eV": 2.84, "tensile_surface_stress_averaged_over_directions_N_per_m": 0.1, "outer_atoms_move_out_from_slab_middle_A": {"Sr": 0.0, "Mg": -0.12, "Ag": -0.36}}, "structure": {"cell": {"a": 4.098, "c": 16.629}, "sites": [["Sr", "2g", 0, 0, 0.1291], ["Sr", "2g", 0, 0, 0.3879], ["Mg", "1c", 0.5, 0.5, 0], ["Mg", "2h", 0.5, 0.5, 0.2564], ["Ag", "1d", 0.5, 0.5, 0.5]], "relaxed_in": "r²SCAN", "starting_structure": "a calculated one from the Alexandria database", "slab": {"atoms": 32, "thickness_A": 11.7, "surface_cell": {"a": 4.1, "b": 23.35, "gamma": 90.0}}}, "ground_state": {"method": "r²SCAN", "program": "dft", "energy_above_hull_meV_per_atom": 57, "magnetic_order": "none"}, "run_times": {"this_property": ["The learned potential PET-OMat, first guess at the structure, which DFT may not use (8 atoms): 8 s on 4 vCPUs (AMD EPYC).", "The learned potential PET-OMat, screening and relaxations of candidate slabs, 3 runs (at most 112 atoms): from 36 s (1 face) to 3.5 min (15 faces) on 16 vCPUs, summing to 4.7 min.", "r²SCAN relaxation in a fixed cell, 4 runs (cell with vacuum): from 74 s (16 atoms, 45 k-points, 4 steps) to 8.6 min (24 atoms, 27 k-points, 9 steps) on 16 vCPUs, summing to 19 min.", "r²SCAN relaxation in a fixed cell, 2 runs (8 atoms, 81 k-points, cell with vacuum, 3 steps): 66 to 74 s each on 4 vCPUs.", "r²SCAN single point, 7 runs: from 25 s (8 atoms, 896 k-points) to 1.8 min (24 atoms, 56 k-points, cell with vacuum) on 16 vCPUs, summing to 7.3 min.", "r²SCAN single point, 3 runs (8 atoms): from 41 s (784 k-points) to 48 s (196 k-points, cell with vacuum) on 4 vCPUs (Intel Xeon), summing to 2.2 min.", "Together these used 8.6 vCPU-hours.", "These runs were for 6 cuts of its faces together."]}}